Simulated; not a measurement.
{"formula": "VCuSn2", "space_group": "P4/nmm", "property": "Bader charges", "method": {"name": "r²SCAN, with Bader's analysis of the density", "program": "our DFT code", "known_error": "In our tests on over 100 crystals, our DFT code's and VASP's mean charges of an element differed by 0.01 e in the median, and by about 0.3 e at most, in perchlorates, where our DFT code's match a calculation with all the electrons."}, "notes": ["A Bader charge is not an oxidation state: in a salt it's usually smaller, and in an alloy it also counts how the atoms share the space.", "Our own script averages the atoms' charges, and gives any maximum of the density on a bond between two like atoms of a non-metal or metalloid to those atoms.", "Electrons between the atoms, as in an electride, count as an atom's unless the density has a maximum there.", "The values leave out spin–orbit coupling.", "The remaining notes are on the crystal's structure and ground state.", "r²SCAN puts grey tin, the reference for Sn, about 0.1 eV per atom too far below white tin, the metal (against the real difference in Mehl et al., arXiv:2010.07168). So a metal's formation energy can be about 0.1 eV too high for each Sn atom, as our fit to measured intermetallics also finds, with a wide scatter. That changes its energy above the hull only where elemental Sn is a competing phase.", "r²SCAN can give a metal moments that are too large, or that the real one lacks, and can choose the wrong order."], "caution": "The crystal's structure or ground state is in some doubt; see the notes after the results.", "structure": {"origin_choice": 2, "cell": {"a": 4.121, "c": 8.777}, "sites": [["V", "2c", 0.25, 0.25, 0.2533], ["Cu", "2a", 0.75, 0.25, 0], ["Sn", "2b", 0.75, 0.25, 0.5], ["Sn", "2c", 0.25, 0.25, 0.8174]], "relaxed_in": "r²SCAN", "starting_structure": "a guess, made by putting other elements into a structure that a learned potential had relaxed, and scaling its cell"}, "values": {"mean_charges_e": {"V": 0.86, "Cu": -0.3, "Sn": -0.28}, "mean_basin_volumes_Å3": {"V": 13.5, "Cu": 14.8, "Sn": 23.1}}, "ground_state": {"method": "r²SCAN", "program": "our DFT code", "energy_above_hull_meV_per_atom": 178, "magnetic_order": "antiferromagnetic"}, "notes_on_the_results": {"notes": ["The remaining notes are on the crystal's structure and ground state.", "In its magnetic order, a distortion strains the crystal by up to 2.2% and shifts atoms by up to 0.09 Å, which is averaged out in the structure that is given."]}, "run_times": {"this_property": ["Our DFT code, r²SCAN single point with Bader charges (16 atoms, 288 k-points, spin-polarised): 51 s on 16 vCPUs (AMD EPYC)."]}}